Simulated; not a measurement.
{"formula": "Fe2(OH)3Cl", "space_group": "P2_1/c", "property": "effective masses", "method": {"name": "r²SCAN+U without spin–orbit coupling or phonons, as the bare bands' conductivity masses, averaged over each edge's carriers at 300 K", "program": "The DFT code and BoltzTraP2 26.3.1"}, "notes": ["A carrier's mass is the harmonic mean over directions.", "The distance to the next band is the least at one k-point, among the states within 0.1 eV of the edge.", "A density-of-states mass is that of one band with both spins which would hold as many carriers.", "The moments are held in their order, which a real crystal may have lost at 300 K. Another order, even of nearly the same energy, can halve or double a heavy mass.", "Values are capped at 50 mₑ. A heavier mass is only rough, and the interpolation's noise can make it far too light.", "These masses can depend strongly on the U, and with the same U two codes differed by a quarter in one of our tests. Real carriers in such a crystal may hop as small polarons, which are left out.", "Coordinates of k are in the reciprocal axes of the conventional cell.", "The remaining notes are on the crystal's structure and ground state.", "In our tests on oxides, the gap in r²SCAN with a U missed measured ones by 0.5 eV on average, and was about as often too wide as too narrow.", "r²SCAN+U can choose the wrong magnetic order, or give one to a crystal that really has none.", "With a U, an order of the d orbitals can distort a crystal far more than it really does."], "caution": "Some of these results are doubtful; see the notes after them.", "values": {"electron_mass_mₑ": 0.44, "electron_masses_by_direction_mₑ": {"at 2° from c": 0.43, "along b": 0.44, "at 2° from the normal to the bc plane": 0.46}, "electron_density_of_states_mass_mₑ": 0.39, "effective_density_of_conduction_states_at_300_K_per_cm3": 6.2e+18, "conduction_bottom_at": "Γ", "distance_to_the_next_conduction_band_of_its_spin_eV": 0.42, "distance_to_the_conduction_bottom_of_the_other_spin_eV": 0.01, "hole_mass_mₑ": "over 50", "hole_masses_by_direction_mₑ": {"along c": "over 50", "along b": "over 50", "along a": "over 50"}, "hole_density_of_states_mass_mₑ": 27, "effective_density_of_valence_states_at_300_K_per_cm3": 3.5e+21, "valence_top_at": "near k = (0.19, 0.01, −0.04)", "distance_to_the_next_valence_band_of_its_spin_eV": 0.0, "distance_to_the_valence_top_of_the_other_spin_eV": 0.01}, "structure": {"cell": {"a": 6.996, "b": 9.334, "c": 6.311, "beta": 90.49}, "sites": [["Fe", "2a", 0, 0, 0], ["Fe", "2b", 0.5, 0, 0], ["Fe", "4e", 0.2497, 0.247, 0.3073], ["O", "4e", 0.0554, 0.2203, 0.0673], ["O", "4e", 0.2395, 0.0201, 0.8211], ["O", "4e", 0.4508, 0.215, 0.0457], ["H", "4e", 0.0508, 0.714, 0.9229], ["H", "4e", 0.2422, 0.519, 0.1795], ["H", "4e", 0.4428, 0.7197, 0.938], ["Cl", "4e", 0.2569, 0.5355, 0.8131]], "relaxed_in": "r²SCAN+U (U = 2.5 eV on Fe)", "starting_structure": "a measured one from the Crystallography Open Database"}, "ground_state": {"method": "r²SCAN+U", "program": "dft", "energy_above_hull_meV_per_atom": 0, "magnetic_order": "ferrimagnetic"}, "notes_on_the_results": {"notes": ["The valence band comes within 0.02 eV of its top at Γ too.", "Holes, whose edge lies at a point near k = (0.19, 0.01, −0.04): 66 mₑ along c, 130 along b and 200 along a, with a harmonic mean of 110. Their band comes within 0.02 eV of that edge at Γ, where the gap counts as direct. Their density-of-states mass, that of one band with both spins which would hold as many carriers as all their valleys do, is 27.1 mₑ. At the edge's own wavevector, the next band of its spin lies 0.01 eV lower. Among the states within 0.1 eV of the edge, that vertical distance falls to zero. The other spin's edge lies about 0.01 eV lower.", "The remaining notes are on the crystal's structure and ground state.", "The crystal's relaxation began in space group Pnma with 36 atoms in the primitive cell, and didn't keep that symmetry.", "Its opposed Fe moments are equal, as in an antiferromagnet, and it counts as ferrimagnetic only because no symmetry relates their sites."], "on_the_method": {"known_error": "We have no test on magnets or on bands as narrow as its holes', whose masses depend strongly on the functional and the U, and whose real carriers often hop as small polarons."}}, "run_times": {"this_property": ["r²SCAN+U single point with band energies, 7 runs (36 atoms, 96 k-points, spin-polarised): from 72 s (bands at 7 k-points) to 4.8 min (bands at 320 k-points) on 16 vCPUs (AMD EPYC), summing to 19 min.", "BoltzTraP2, band interpolation and Boltzmann transport (36 atoms, 10 bands, 416 irreducible k-points): 32 s on 4 vCPUs (AMD EPYC).", "Together these used 5.1 vCPU-hours."]}}